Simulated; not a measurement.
{"material": "Pm-3m HfIr₃(111) on P6/mmm LaZn₅(0001)", "family": "joints between two conductors", "design": {"substrate": "LaZn5", "film": "HfIr3", "fit": 1}, "method": "One abrupt interface between two stoichiometric slabs in vacuum, at 0 K, with the film strained to the substrate. Indices are on the axes of each space group's standard setting. Each crystal was relaxed beforehand in r²SCAN+rVV10 in VASP. The learned potential PET-MAD ranked its faces and endings, and with D3 chose the arrangement, and but for magnetic metals and some other magnets set the film's thinning and inner displacements and each slab's far face, which DFT holds as they are. r²SCAN+rVV10 in our DFT code (PAW, 480 eV, dipole correction) relaxed up to 6 Å on each side of the interface, and the same atoms of each slab alone, for up to three pairs of endings. The values are those of the pair with the highest work of separation less the cost of its two cuts, which is the potential's less what the bare slabs gain in DFT.", "check_against_measurements": {"summary": "The works were compared with published values for 30 pairs. The 6 pairs of solid elements, whose values rest on estimated surface energies, were 0.27 J/m² off (root mean square), but the 24 of a metal on a carbide, nitride or boride, mostly measured as liquid drops and then raised by 28% (the median by which the solid metals' calculated surface energies exceed their liquids' measured surface tensions), were 1.3 J/m² too high on average, and their differences hardly beat predicting none (1.15 against 1.26 J/m²). The work functions of 41 faces, nearly all of elements, were 0.31 eV off, and 0.11 eV too low on average. Works between other compounds, and the distance, are unchecked. About a fifth of the library was added after this comparison: most of its magnets, ordered alloys and semimetals, every crystal of over 24 atoms, and those with Pr, Nd or a noble gas.", "properties": {"work of separation": {"bar": "missed, with an error in a change of 1.18 J/m², against a bar of 0.45 and 1.44 for predicting no change", "least_change_taken_as_resolved": "1.45 J/m²"}, "contact potential": {"bar": "missed, with an error in a change of 0.41 eV, against a bar of 0.30 and 0.82 for predicting no change", "least_change_taken_as_resolved": "0.45 eV"}}}, "warnings": ["Nothing tests whether the two crystals would react, or whether this interface could be grown. Other faces, endings or oxygen contents can give very different values."], "substrate": {"formula": "LaZn5", "space_group": "P6/mmm", "lattice_lengths_A": [5.41, 5.41, 4.183], "face": "(0001)", "cells_in_the_ending": 1, "outer_planes_before_relaxing": "Zn₃, LaZn₂ at 2.1 Å", "bare_work_function_eV": 4.72}, "film": {"formula": "HfIr3", "space_group": "Pm-3m", "lattice_lengths_A": [3.926, 3.926, 3.926], "face": "(111)", "cells_in_the_ending": 1, "outer_planes_before_relaxing": "HfIr₃, HfIr₃ at 2.3 Å", "note": "The lattice lengths are the unstrained crystal's, and the bare levels the strained film's.", "bare_work_function_eV": 4.99}, "fit": "1 cell of HfIr₃(111) on 1 of LaZn₅(0001), with [1-10] along [11-20], in 25.3 Å² and 42 atoms; the film is strained by −2.6% and −2.6% in the plane and +1.1% along its normal", "values": {"work_of_separation_J_per_m2": 4.0, "shortest_distance_across_A": 2.55, "contact_potential_eV": 0.28}, "standard_errors": {"work_of_separation_J_per_m2": 0.11, "contact_potential_eV": 0.47, "shortest_distance_across_A": 0.03}, "definitions": {"work_of_separation_J_per_m2": "The energy to part the interface into two relaxed slabs, with the film still strained.", "shortest_distance_across_A": "The shortest distance between an atom of the substrate and one of the film.", "contact_potential_eV": "The film's work function less the substrate's, on the bare faces that join.", "standard_errors": "Rough allowances for tied endings, a field in a slab, charge in r²SCAN's bands or a semimetal's gap on the k-mesh. They aren't statistical, and leave out the method's own error."}, "search": ["the learned potential PET-MAD, with D3's dispersion, relaxed 32 placings of 2 pairs of endings, and has a work of separation of 4.14 J/m² for this one", "LaZn₅ ends, before relaxing and in one cell of its face, in Zn₃, LaZn₂ at 2.1 Å", "HfIr₃ ends, before relaxing and in one cell of its face, in HfIr₃, HfIr₃ at 2.3 Å"], "other_endings": ["in the same DFT with LaZn₅ ending in LaZn₂, Zn₃ at 2.1 Å, which ranks 0.24 J/m² behind: contact potential +1.21 eV and work of separation 3.77 J/m² (its joined cell's furthest atom, of Ir, moved 0.19 Å)", "another pair of endings ties with the first, in this ranking or in the potential's alone, so its values could have come first"], "bonding": "shortest distance across 2.55 Å (Ir–Zn, the film's atom first); contacts within 1.17 times their covalent radii and 0.7 Å of both atoms' shortest: Ir–Zn 27.6 per nm² at 2.55–2.70 Å, Hf–Zn 7.9 per nm² at 2.87 Å", "structure": {"cell_A": [[5.41, 0.0, 0.0], [-2.705, 4.685, 0.0], [0.0, 0.0, 38.4]], "symbols": "La Zn Zn Zn Zn Zn La Zn Zn Zn Zn Zn La Zn Zn Zn Zn Zn Hf Ir Ir Ir Hf Ir Ir Ir Hf Ir Ir Ir Hf Ir Ir Ir Hf Ir Ir Ir Hf Ir Ir Ir", "substrate_atoms": 18, "positions_from_the_learned_potential_A": [[0.0, 0.0, 7.25], [0.0, 3.12, 7.24], [2.71, 1.57, 7.25], [-1.35, 2.34, 9.34], [-0.01, 4.68, 9.33], [1.35, 2.34, 9.33], [-0.0, 0.0, 11.44], [0.0, 3.12, 11.43], [2.7, 1.56, 11.43], [-1.35, 2.34, 13.51], [0.0, 4.68, 13.51], [1.35, 2.34, 13.51], [-2.69, 4.68, 15.65], [0.01, 3.12, 15.56], [2.69, 1.57, 15.55], [4.05, 2.31, 17.57], [2.74, 0.03, 17.57], [1.3, 2.37, 17.67], [3.96, 0.84, 31.14], [2.6, 3.17, 31.16], [-0.1, 3.17, 31.16], [1.25, 0.84, 31.15], [1.25, 2.4, 28.91], [2.61, 0.06, 28.9], [5.31, 0.06, 28.91], [3.96, 2.4, 28.91], [-1.45, 3.96, 26.62], [-0.1, 1.62, 26.62], [2.6, 1.62, 26.62], [1.25, 3.96, 26.62], [3.96, 0.84, 24.36], [2.6, 3.18, 24.32], [-0.1, 3.18, 24.32], [1.25, 0.84, 24.32], [1.25, 2.4, 22.0], [2.61, 0.06, 22.05], [5.31, 0.06, 22.06], [3.96, 2.39, 22.05], [-1.48, 3.98, 19.86], [-0.11, 1.6, 19.73], [2.62, 1.61, 19.72], [1.26, 3.98, 19.73]], "relaxed_positions_A": [[0.0, 0.0, 7.25], [0.0, 3.12, 7.24], [2.71, 1.57, 7.25], [-1.35, 2.34, 9.34], [-0.01, 4.68, 9.33], [1.35, 2.34, 9.33], [-0.0, 0.0, 11.44], [0.0, 3.12, 11.43], [2.7, 1.56, 11.43], [-1.35, 2.34, 13.52], [0.0, 4.68, 13.52], [1.35, 2.34, 13.52], [-2.69, 4.68, 15.66], [0.02, 3.11, 15.6], [2.69, 1.57, 15.58], [4.07, 2.27, 17.63], [2.78, 0.02, 17.63], [1.32, 2.36, 17.74], [3.94, 0.84, 31.23], [2.59, 3.18, 31.24], [-0.11, 3.18, 31.24], [1.24, 0.85, 31.24], [1.24, 2.41, 29.0], [2.59, 0.07, 28.99], [5.3, 0.07, 28.99], [3.95, 2.41, 28.99], [-1.46, 3.97, 26.71], [-0.11, 1.63, 26.71], [2.59, 1.63, 26.71], [1.24, 3.97, 26.71], [3.95, 0.85, 24.43], [2.59, 3.19, 24.4], [-0.11, 3.19, 24.39], [1.24, 0.85, 24.4], [1.25, 2.4, 22.06], [2.6, 0.06, 22.11], [5.31, 0.06, 22.14], [3.96, 2.4, 22.11], [-1.49, 3.99, 19.92], [-0.13, 1.62, 19.79], [2.61, 1.62, 19.8], [1.24, 3.99, 19.79]], "largest_force_eV_per_A": 0.019}, "run_times": ["structure search with the learned potential PET-MAD and D3 (42 atoms): 95 s on 16 vCPUs (Intel Xeon).", "r²SCAN+rVV10 relaxation of a slab in our DFT code, 5 runs (18 to 42 atoms): 25 to 113 s each on 16 vCPUs (AMD EPYC, Intel Xeon).", "r²SCAN+rVV10 single point of a slab in our DFT code, 5 runs (18 to 42 atoms): 38 to 223 s each on 16 vCPUs (AMD EPYC, Intel Xeon)."]}